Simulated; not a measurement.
{"formula": "Ca2Fe2O5", "space_group": "Pnma", "property": "the elastic constants, and the bulk, shear and Young's moduli", "method": {"name": "small strains, starting from the crystal as relaxed in BLYP", "program": "our DFT code", "run_in": "BLYP", "as_run": ["Our DFT code strained the relaxed crystal, in BLYP."], "in_general": "The cell is strained slightly along each independent direction, its atoms are relaxed, and the elastic constants are read from the stresses, in the ground state's own method and magnetic order. The moduli are Hill's means for a dense polycrystal at 0 K. They say how a perfect crystal gives at first, and nothing of when it yields or breaks. Our DFT code, VASP or ABINIT gives the forces and stresses, and our own scripts fit the constants to them. Outside our DFT code they also relax the atoms, and they correct VASP's stress for its cutoff."}, "notes": ["Our DFT code strained the relaxed crystal, in BLYP."], "values": {"bulk_modulus_in_GPa": 113, "shear_modulus_in_GPa": 48, "Young's_modulus_in_GPa": 126}, "structure": {"cell": {"a": 5.554, "b": 14.954, "c": 5.62}, "sites": [["Ca", "8d", 0.0394, 0.1108, 0.4829], ["Fe", "4a", 0, 0, 0], ["Fe", "4c", 0.0532, 0.25, 0.9397], ["O", "4c", 0.3918, 0.25, 0.8656], ["O", "8d", 0.0307, 0.6416, 0.9206], ["O", "8d", 0.216, 0.5194, 0.283]], "relaxed_in": "BLYP", "starting_structure": "a measured one from the Crystallography Open Database"}, "notes_on_the_results": {"notes": ["Elastic constants in GPa (atoms relaxed under strains of about 1%, x along a and y in the plane of a and b): C₁₁ = 179, C₁₂ = 84.7, C₁₃ = 76.9, C₂₂ = 168, C₂₃ = 84.3, C₃₃ = 181, C₄₄ = 58.5, C₅₅ = 36.0, C₆₆ = 55.6.", "A polycrystal, by Hill's mean: bulk modulus 113 GPa, shear modulus 48.0 GPa, Young's modulus 126 GPa, Poisson's ratio 0.31."]}, "run_times": {"this_calculation": ["Our DFT code, BLYP relaxation in a fixed cell for the elastic constants, 3 runs (36 atoms, 400 k-points, spin-polarised): from 4.3 min (1 step) to 18 min (5 steps) on 16 vCPUs, summing to 36 min.", "Our DFT code, BLYP relaxation in a fixed cell for the elastic constants, 4 runs (36 atoms, 400 k-points, spin-polarised, 6 steps): 7.2 to 18 min each on 32 vCPUs, summing to 44 min.", "Together these used 33 vCPU-hours."]}}